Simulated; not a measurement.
{"formula": "BaO2", "space_group": "C2/c", "property": "point defect", "of": {"defect": "Ba vacancy"}, "method": {"name": "r²SCAN supercell at one k-point, searched from several starting structures in PBEsol, corrected for its size, and set against HSE06's band edges", "program": "VASP 6.6.1, with our DFT code for the band edges and the permittivity, and pydefect 0.10.1 for the correction"}, "notes": ["Charges from +2 to −2 were calculated, in a supercell of 54 atoms whose images lie 9.5 Å apart. There, at one mean-value k-point, away from Γ, VASP relaxed twelve defect structures with PBEsol, and then, with r²SCAN, the best at each charge that the defect held. A relaxation stops, often at its first step in the second functional, once it is predicted to gain under 4 meV more in the first or 8 meV in the second, and that gain is counted. One that runs out of steps may have up to 50 meV left. The size correction (after Kumagai and Oba) uses a static permittivity of 13.2 to 19.2 by axis.", "Two or more of the vacancy's holes can bond the anions around it in many ways, and the search began from few of those. In our tests on cations' vacancies a wider one lowered some states by over 1 eV, and changed the stable charges of 25 of 38, mostly by adding a positive one low in the gap. So at the charges that hold that many holes the energy may be too high, and a stable charge or a level may be missing or wrong.", "The remaining notes are on the crystal's structure and ground state.", "The gap in r²SCAN is typically 20 to 30% too narrow, by our tests."], "caution": "Some of these results are doubtful; see the notes after them.", "structure": {"cell": {"a": 6.978, "b": 4.308, "c": 6.764, "beta": 101.95}, "sites": [["Ba", "4e", 0, 0.1712, 0.25], ["O", "8f", 0.1882, 0.371, 0.9433]], "relaxed_in": "r²SCAN", "starting_structure": "a calculated one from the Alexandria database"}, "values": {"host_band_gap_eV": 4.99, "stable_charges": [0, -1, -2], "further_charges_may_be_stable": true, "transition_levels": [{"charges": "0/-1", "above_valence_band_eV": null, "below_conduction_band_eV": null}, {"charges": "-1/-2", "above_valence_band_eV": 1.2, "below_conduction_band_eV": 3.79}], "formation_energy_with_fermi_level_at_valence_band_top_eV": {"0": null, "-1": 3.21, "-2": 4.4}, "formation_energy_with_fermi_level_in_mid_gap_eV": -0.59, "growth_for_these_energies": {"chemical_potentials_from_elements_at_0_K_eV": {"Ba": -4.87}, "in_equilibrium_with": ["solid BaO from the Materials Project"]}, "unpaired_electrons": {"-1": 1, "-2": 0}}, "ground_state": {"method": "r²SCAN", "program": "our DFT code", "energy_above_hull_meV_per_atom": 32, "magnetic_order": "none"}, "notes_on_the_results": {"notes": ["Aligned by the mean electrostatic potential, HSE06's valence-band top lies 0.82 eV below r²SCAN's, and its conduction-band bottom 0.34 eV above r²SCAN's, whose gap is 3.83 eV with the supercell's settings. Unless it is said below, a deep level stays put while those edges move, so its depth changes by that edge's shift.", "The level (0/−1) isn't given: a further hole may well be held like the one before it, but this method can't show how deeply. It isn't known whether the defect can turn positive.", "At a charge of −1, with one unpaired electron and 90% of the atoms' spin on six O, its 10 nearest O (at first 2.57 to 2.97 Å away) move by up to 0.3 Å outwards. At a charge of −2, its 10 nearest O (at first 2.57 to 2.97 Å away) move about 0.15 Å outwards.", "By these energies the crystal can't form from O₂ at 1000 K and 1 bar (−1.10 eV for O), so the growth that needs the least of that gas is taken, whether or not it is the best.", "The following capture's numbers are only for information, and aren't settled, since its level may in truth be shallow. At a charge of −1 the defect can capture an electron from the conduction-band bottom, which frees 3.79 eV. The atoms then move, by 2.5 amu^½ Å in mass-weighted distance, and give 0.78 eV to phonons, so the emission peaks at 3.01 eV. Of that relaxation, 0.42 eV is the correction for the cell's size, mostly for the ions' polarisation beyond it. The motion and its forces are only those within the cell. By the forces that set off that motion, the phonons' mean energy is 71 meV, and so the Huang–Rhys factor is 11. That makes the band 0.55 eV wide at half its height in the cold, and 0.59 eV at 300 K. The two states' parabolas cross 2.9 eV up, which is the classical barrier to capture without light. Any error in HSE06's gap passes into these energies.", "These further numbers aren't settled. By r²SCAN's own states, at 0, −1 and −2, (0/−1) lies 0.87 eV inside the valence band. A carrier in a wide orbital is counted from its band edge there, and moves with it from r²SCAN to HSE06. The energy of so spread a hole depends on the cell. At its one k-point, the perfect crystal's highest filled level lies 0.05 eV below the valence-band top.", "These numbers aren't settled, and are only for information. With the Fermi level at the valence-band top, the formation energy came out at 3.07 eV or less at a charge of 0. A bound isn't a run's energy, but that of the next charge with a weakly bound carrier added.", "With the Fermi level less than 2.79 eV below the conduction-band bottom its energy is below zero, so it would form until it had pushed the Fermi level back.", "The depth of the level (−1/−2) is nearly all the valence-band top's move to HSE06's and the size correction, so it may in truth be shallow. HSE06 often makes so wide a gap too narrow, by a few tenths of an eV or, in the widest, by over 2 eV, so levels may lie further from one edge or both than is given, and one just inside the true gap may be missed. The edges' error also passes into the formation energies of charged states, and of those with a shallow or localised carrier.", "The remaining notes are on the crystal's structure and ground state.", "The crystal lies 32 meV per atom above another structure of this formula, a measured one (COD 9013413) in space group I4/mmm."], "on_the_method": {"known_error": "This sort of defect wasn't checked systematically, but donors' levels deeper than 0.1 eV were 0.4 eV from measured ones on average, and anion vacancies' 0.6 eV; formation energies were 0.5 eV off for Schottky and Frenkel pairs, nearly all in halides, and a like calculation of neutral oxygen vacancies was 0.8 eV off."}}, "run_times": {"this_property": ["Our DFT code, r²SCAN single point (6 atoms, 96 k-points): 5 s on 4 vCPUs (AMD EPYC).", "Our DFT code, HSE06 single point with band energies (6 atoms, 63 k-points, bands at 3 k-points): 26 s on 16 vCPUs (AMD EPYC).", "Our DFT code, r²SCAN single point with band energies (6 atoms, 196 k-points, bands at 4 k-points): 9 s on 4 vCPUs (AMD EPYC).", "Our DFT code, r²SCAN DFPT Γ-point phonons, permittivity and Born charges with their ground state (6 atoms, 96 k-points, further k-points of its own for the field's response): 13 s on 16 vCPUs (AMD EPYC).", "pydefect, finite-size charge corrections, 13 runs: 2 to 4 s each on 4 vCPUs, summing to 35 s.", "Its runs, timed or not, include those on the perfect crystal, and any on an element, but not those behind its hull of competing phases."]}}